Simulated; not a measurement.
{"formula": "CaSc6Se8", "space_group": "Fm-3m", "property": "plasma frequency and Fermi velocity", "method": {"name": "r²SCAN", "program": "The DFT code and BoltzTraP2 26.3.1", "known_error": "In our tests on 28 metals, its plasma frequencies missed the measured ones by 13% in the median and were mostly too high, most of all in the magnets Fe and FeSn, at 1.7 and 2.6 times the measured."}, "notes": ["BoltzTraP2 interpolated the bands from 2925 irreducible k-points. The sums over the Fermi surface are at 300 K, without spin–orbit coupling. The plasma frequency is Drude's, unscreened. All electrons are taken to have one mean free path λ, which isn't calculated. Correlations that make electrons heavier are left out."], "values": {"plasma_frequency_eV": 3.97, "rms_fermi_velocity_1e5_m_per_s": 6.03, "resistivity_times_mean_free_path_1e-16_ohm_m2": 19.8}, "structure": {"cell": {"a": 10.945}, "sites": [["Ca", "4a", 0, 0, 0], ["Sc", "24d", 0, 0.25, 0.25], ["Se", "8c", 0.25, 0.25, 0.25], ["Se", "24e", 0.2593, 0, 0]], "relaxed_in": "r²SCAN", "starting_structure": "a calculated one from the Alexandria database"}, "ground_state": {"method": "r²SCAN", "program": "dft", "energy_above_hull_meV_per_atom": 56, "magnetic_order": "none"}, "notes_on_the_results": {"notes": ["On their own k-mesh, these sums have 0.36 states per eV and atom at the Fermi level."]}, "run_times": {"this_property": ["r²SCAN single point with band energies, 2 runs (15 atoms, 5×5×5 k-mesh): 23 s (bands at 16 k-points) and 37 s (bands at 35 k-points) on 4 vCPUs (Intel Xeon).", "r²SCAN single point with band energies, 12 runs (15 atoms, 5×5×5 k-mesh): from 8 s (bands at 72 k-points) to 2.2 min (bands at 1,462 k-points) on 16 vCPUs, summing to 10 min.", "BoltzTraP2, band interpolation and Boltzmann transport, 7 runs (15 atoms, 8 bands): from 4 s (35 irreducible k-points) to 2.8 min (2,925 irreducible k-points) on 4 vCPUs (AMD EPYC), summing to 3.7 min.", "Together these used 3.0 vCPU-hours."]}}